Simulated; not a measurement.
{"formula": "Ba8Rh3Pd", "space_group": "R-3m", "property": "electric field gradients and quadrupole couplings", "method": {"name": "r²SCAN+rVV10", "program": "our DFT code", "known_error": "In our tests on 74 crystals, 83 quadrupole couplings of various elements lay typically 10% from the measured ones, and within 25% four times in five, though small ones can be far off."}, "notes": ["The gradients are for atoms at rest. Vzz is the tensor's principal value of largest size. A coupling is the size of eQVzz/h, for the isotope's tabulated quadrupole moment Q (Stone, IAEA, INDC(NDS)-0833, 2021). A site's number counts its element's sites in the structure's order.", "The gradient at Pd is what is left of large parts that cancel. In our repeats of gradients over 0.3 × 10²¹ V/m² that passed our other checks, our DFT code's and VASP's sizes differed by over a quarter at 3 of 36 sites of Pd and 12 of 55 of Pt."], "caution": "Some of these results are doubtful; see the notes after them.", "values": {"sites": {"Ba1": {"Vzz_1e21_V_per_m2": 4.3, "asymmetry": 0.0, "Vzz_axis": "along c", "isotope": "137Ba", "quadrupole_coupling_size_MHz": 24.5, "highest_NQR_line_MHz": 12.3}, "Ba2": {"Vzz_1e21_V_per_m2": 3.8, "asymmetry": 0.06, "Vzz_axis": "at 54° to its shortest bond (to Rh)", "isotope": "137Ba", "quadrupole_coupling_size_MHz": 21.7, "highest_NQR_line_MHz": 10.9}, "Rh": {"Vzz_1e21_V_per_m2": -3.2, "asymmetry": 0.11}, "Pd": {"Vzz_1e21_V_per_m2": -4.02, "asymmetry": 0.0, "isotope": "105Pd", "quadrupole_coupling_size_MHz": 64.2, "highest_NQR_line_MHz": 19.3}}}, "structure": {"cell": {"a": 9.053, "c": 21.061}, "sites": [["Ba", "6c", 0, 0, 0.2433], ["Ba", "18h", 0.1617, 0.8383, 0.0908], ["Rh", "9d", 0.5, 0, 0.5], ["Pd", "3b", 0, 0, 0.5]], "relaxed_in": "r²SCAN+rVV10", "starting_structure": "a calculated one from the Alexandria database"}, "ground_state": {"method": "r²SCAN+rVV10", "program": "our DFT code", "energy_above_hull_meV_per_atom": 24, "magnetic_order": "none"}, "notes_on_the_results": {"notes": ["At Rh and Pd, a coarser mesh of k-points may change the gradient by up to a quarter, or by 0.04 × 10²¹ V/m² where it is small."]}, "run_times": {"this_property": ["Our DFT code, r²SCAN+rVV10 single point with electric field gradients, 2 runs (12 atoms): 14 s (6×6×6 k-mesh) and 22 s (432 k-points) on 16 vCPUs (AMD EPYC)."]}}